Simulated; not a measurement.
{"step": "RhI* → Rh* + I*", "face": "RhAl(110)", "about": "Part of a network of reactions for the thermal atomic layer deposition of RhAl on itself. The slab was cut from the crystal at rev-vdW-DF2's lattice (a = 2.990 Å), and is 6.4 Å thick, with its lowest 50% of atoms held and Al and Rh outermost. In rev-vdW-DF2 it had the lowest surface energy of 8 endings of 5 low-index faces that aren't polar, each in its smallest cell, at chemical potentials midway between those of the film's equilibria with its two neighbouring solids. In rev-vdW-DF2's tests of this slab with Cl, CO and an adatom, a finer k-mesh than the energies' moved an energy of adsorption by up to 0.04 eV (2.3%), a wider cell (where the site was the same) by 0.009 eV (0.5%), and more held layers by 0.06 eV (3.7%), where the percentages are of those energies' mean size.", "method": "Plane-wave PAW DFT in our DFT code. rev-vdW-DF2 made the structures and vibrations, from starts that learned potentials proposed, and r²SCAN+rVV10, optB88-vdW and RPBE are single points on those structures. optB88-vdW is close kin to rev-vdW-DF2, so their agreement shows little, and RPBE has no dispersion, so it binds large fragments too weakly. A star marks what is adsorbed. Each fragment is alone in its cell on a clean face, where a film that grows is crowded and rough. Energies are electronic, with no zero-point energy unless they say so. The slab is Al32Rh32, with its lowest 32 atoms held, in a cell of 1.01 nm² by 22.5 Å, with a dipole correction. Its k-mesh is 2×2 shifted for structures and 3×3 for energies, which are extrapolated from a Gaussian smearing of 0.2 eV. Each energy had a search for lower electronic states. rev-vdW-DF2's also tested for a magnet, and the other methods have spin only where it found one. Wavenumbers are with the slab held still, so by the reduced mass the stretch of a bond to one of its atoms is too low, by up to about half where that atom is much the lighter. Reactants and products are each at their lowest found, and apart, from runs that aren't among those timed here. Atoms count as bonded within 1.22 times the sum of their covalent radii plus 0.1 Å, and hollows of different stacking aren't told apart.", "search": "The learned potential PET-MAD began 18 scans and 40 guesses with the bonds half made, and refined the lowest, which it also tried at 24 other places. Another learned potential climbed from 32 copies of the lowest tops. DFT tried 3 of the lowest paths, and a lower one may exist. Moves between sites and conformers are taken to be faster than the step. One calculator jumped between all these structures, which is the likely cause of any warning on its trajectory's energy.", "known_errors": ["Against 15 barriers of small molecules on Ru, Rh, Ir and NiAl, derived from measurements (three are those of functionals that match molecular beams, one of them RPBE), the mean absolute error was 0.41 eV (46% of the mean size) in rev-vdW-DF2, 0.50 (55%) in r²SCAN+rVV10, 0.35 (39%) in optB88-vdW and 0.16 (18%) in RPBE. On average rev-vdW-DF2 put the 7 from the gas 0.56 eV (77%) too low, the 5 splittings on the surface 0.29 eV (31%) too low and the 3 recombinations 0.28 eV (22%) too high. In rev-vdW-DF2, 29 differences between them of over 0.2 eV (0.87 on average) were 58% off, and 86% had the right sign. So rev-vdW-DF2 missed our pass mark (0.2 eV and 25%, with differences under 50% off and 85% right in sign). RPBE met it. Trends between faces are barely tested. No measured case had a halogen, a precursor or a large ligand, or was on Mo or a silicide.", "In all 26 whole reactions that were checked against tabulated enthalpies (of metal halides, carbonyls and RuO₄), all four methods put the way from the gaseous precursor to the film too far uphill, by a mean 1.6 to 1.9 eV a molecule (47% to 57% of the mean size). Their spread doesn't show this error, and how it's shared among the steps is unknown.", "A random 162 steps were searched again on PET-MAD alone, about three times as hard and from another seed. In rev-vdW-DF2 its top was over 0.1 eV lower (about 14% of a typical barrier) in 24, and that much higher in 11. Only 10 of the lower ones were converged saddles that lead to the products, and those were at most 0.5 eV lower.", "As a test of the program alone, VASP made r²SCAN+rVV10 single points on the same structures for 1099 steps of smaller fragments without spin. Its barriers differed from our DFT code's by a mean 0.004 eV (0.6% of their mean size), and by at most 0.03."], "outcome": "The top is a saddle that was converged on DFT's forces, with a negative curvature along its mode. DFT relaxations from its two sides gave the structures before and after it. Those could stop at 0.05 eV/Å, so either may be a shelf and no true minimum.", "top_above_the_reactants_eV": {"rev-vdW-DF2": 0.37, "r²SCAN+rVV10": 0.39, "optB88-vdW": 0.33, "RPBE": 0.31, "range": "0.08 eV, 23% of their mean size (0.06 eV without RPBE)"}, "reaction_energy_eV": {"rev-vdW-DF2": 0.12, "r²SCAN+rVV10": 0.11, "optB88-vdW": 0.1, "RPBE": 0.05, "range": "0.07 eV, of values near zero (0.02 eV without RPBE)", "signs": "agree"}, "rates": {"about": "By transition-state theory, at kT/h over the highest in free energy of the top and the two sides, with no tunnelling, diffusion or count of equivalent paths. Where two fragments meet, a constant is per site, and is to be multiplied by both coverages. The adsorbate's atoms vibrate harmonically on a rigid slab, with imaginary modes and those under 50 cm⁻¹ raised to that, which understates the entropy of what is loosely bound.", "°C": [200, 300, 400], "forward": {"rev-vdW-DF2_zero_point_change_to_the_top_eV": -0.01, "rev-vdW-DF2_prefactor_over_the_top_at_300_°C_per_s": "2.2e+12", "log10_rate_constant_per_s": {"rev-vdW-DF2": [8.4, 9.1, 9.6], "r²SCAN+rVV10": [8.3, 9.0, 9.5], "optB88-vdW": [8.9, 9.5, 10.0], "RPBE": [9.1, 9.6, 10.0], "range": [0.8, 0.6, 0.5], "range_without_RPBE": [0.6, 0.5, 0.5]}}, "backward": {"rev-vdW-DF2_zero_point_change_to_the_top_eV": 0.0, "rev-vdW-DF2_prefactor_over_the_top_at_300_°C_per_s": "1.8e+12", "log10_rate_constant_per_s": {"rev-vdW-DF2": [9.6, 10.1, 10.4], "r²SCAN+rVV10": [9.4, 9.9, 10.2], "optB88-vdW": [9.9, 10.3, 10.6], "RPBE": [9.4, 9.9, 10.3], "range": [0.5, 0.4, 0.4], "range_without_RPBE": [0.5, 0.4, 0.4]}}}, "in_rev-vdW-DF2": {"apart": {"RhI*": "Rh to 2 Al and 2 Rh; I to 2 Rh", "Rh*": "Rh to 2 Al and 2 Rh", "I*": "I to 1 Al and 2 Rh"}, "along_the_path": {"before": {"eV_against_the_top_on_the_structures_mesh": -0.37, "parting_Rh1–I2_Å": 2.68, "bonded": "Rh to 2 Al and 2 Rh; I to 2 Rh"}, "top": {"eV_against_the_top_on_the_structures_mesh": 0.0, "parting_Rh1–I2_Å": 3.54, "bonded": "Rh to 2 Al and 2 Rh; I to 1 Al and 1 Rh"}, "after": {"eV_against_the_top_on_the_structures_mesh": -0.25, "parting_Rh1–I2_Å": 4.84, "bonded": "Rh to 2 Al and 2 Rh; I to 1 Al and 2 Rh"}}, "at_the_top": {"bonds_to_the_slab_Å": {"Rh1–Al(s)": [2.3, 2.35], "Rh1–Rh(s)": [2.73, 2.82], "I2–Rh(s)": [2.73], "I2–Al(s)": [2.93]}, "bader_charge_e": -1.35, "bader_charges_e": {"Rh1": -0.98, "I2": -0.37}, "work_function_eV": {"clean": 5.05, "with_it": 4.86}, "d_band_centre_of_the_bonded_atoms_when_clean_eV": -1.61, "largest_move_of_a_slab_atom_Å": 0.17, "wavenumbers_cm-1": "29i 44 71 110 133 185", "structure_Å": "Rh1 0.00 0.00 1.61; I2 -0.91 -3.34 2.37; Al(s) 0.92 1.45 0.01; Al(s) -0.94 -1.18 -0.13; Rh(s) -1.73 1.35 -0.16; Rh(s) 1.76 -1.11 -0.16; Al(s) -2.63 -3.53 0.01; Rh(s) 0.07 -3.62 -0.16"}}, "run_times": ["a search for a fragment's poses with the learned potential PET-MAD (66 atoms): 171 s on 16 vCPUs (Intel Xeon).", "a search for a step's saddles with the learned potential PET-MAD (66 atoms): 214 s on 16 vCPUs (AMD EPYC).", "rev-vdW-DF2 search for a saddle and its ends in our DFT code, with the learned potential PET-MAD choosing the steps (66 atoms): 1,934 s on 16 vCPUs (Intel Xeon).", "rev-vdW-DF2 relaxation of a slab in our DFT code (64 atoms): 21 s on 16 vCPUs (AMD EPYC).", "rev-vdW-DF2 single point on a slab in our DFT code, with a search for lower electronic states, 3 runs (64 to 66 atoms): 12 to 321 s each on 16 vCPUs (AMD EPYC).", "r²SCAN+rVV10 single point on a slab in our DFT code, with a search for lower electronic states, 2 runs (64 to 66 atoms): 55 to 311 s each on 16 vCPUs (AMD EPYC, Intel Xeon).", "optB88-vdW single point on a slab in our DFT code, with a search for lower electronic states, 2 runs (64 to 66 atoms): 19 to 27 s each on 16 vCPUs (AMD EPYC).", "RPBE single point on a slab in our DFT code, with a search for lower electronic states, 2 runs (64 to 66 atoms): 16 s each on 16 vCPUs (AMD EPYC).", "searches for saddles and their ends with a learned potential, and not DFT (66 atoms): 4 s on one shared H100.", "rev-vdW-DF2 force constants of an adsorbate by finite differences in our DFT code (66 atoms): 98 s on 16 vCPUs (AMD EPYC)."]}